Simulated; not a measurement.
{"formula": "Cd2SiO4", "space_group": "Fddd", "property": "relaxed structure and ground state", "method": {"name": "HSEsol", "program": "dft", "in_general": "The crystal is relaxed with density functional theory in a plane-wave PAW code, using HSEsol, a hybrid of PBEsol with a quarter of exact exchange at short range, with spin. DFT starts from a learned potential's guess (PET-MAD or PET-OMat) where that lies near the starting structure, and from the starting structure too where the guess goes far. A few collinear magnetic orders are tried wherever a moment survives, and the relaxation keeps the starting symmetry unless such an order lowers it. All this is at 0 K, for perfectly ordered crystals, without zero-point energy, spin–orbit coupling, a Hubbard U or long-range dispersion forces. Here r²SCAN relaxes each crystal first and searches its magnetic orders. HSEsol then relaxes it again on a coarser k-mesh, and its energy is corrected to the usual mesh by the change that r²SCAN shows between the two. In HSE06, where we tested it, that leaves an error of about 2 meV per atom in an insulator, and up to 20 in a metal. Where both functionals give a crystal no moments and a gap of over 0.15 eV, and r²SCAN shows that the coarser mesh displaces its structure, that is corrected in the same way.", "caveats": ["HSEsol keeps HSE06's screening length, which HSE06's authors chose partly by its agreement with 13 solids' measured band gaps, and this crystal may have been among them."]}, "values": {"volume_Å3_per_atom": 12.21, "density_g_per_cm3": 6.16, "formation_energy_eV_per_atom": -1.973, "band_gap_eV": 3.24, "least_direct_gap_eV": 3.35, "magnetic_order": "none"}, "structure": {"origin_choice": 2, "cell": {"a": 5.97, "b": 9.759, "c": 11.735}, "sites": [["Cd", "16f", 0.125, 0.4395, 0.125], ["Si", "8a", 0.125, 0.125, 0.125], ["O", "32h", 0.0309, 0.2705, 0.4491]], "relaxed_in": "HSEsol", "starting_structure": "a calculated one from the Materials Project", "before_relaxation": {"space_group": "Fddd", "origin_choice": 2, "cell": {"a": 6.018, "b": 9.836, "c": 11.923}, "sites": [["Cd", "16f", 0.125, 0.4408, 0.125], ["Si", "8a", 0.125, 0.125, 0.125], ["O", "32h", 0.0307, 0.2712, 0.4487]]}}, "notes_on_the_results": {"notes": ["Relaxed Cd₂SiO₄: space group Fddd, 14 atoms in the primitive cell, 12.21 Å³ per atom, 6.16 g/cm³", "Neighbours: Cd has 6 O (2 at 2.18, 2 at 2.37 and 2 at 2.41 Å) [distorted CdO₆ trigonal prism]. Si has 4 O at 1.63 Å [SiO₄ tetrahedron, angles 103 to 116°]. O has 1 Si at 1.63 Å and 3 Cd (1 at 2.18, 1 at 2.37 and 1 at 2.41 Å). The shortest Cd–Si distance is 3.07 Å and Cd–Cd 3.24 Å.", "Formation energy: −1.973 eV per atom, from hcp Cd (space group P6_3/mmc), Si (space group Fd-3m) and O₂ molecules.", "Magnetism: no moments.", "r²SCAN had relaxed the crystal to 12.51 Å³ per atom.", "Band gap (HSEsol): 3.24 eV, indirect, from a point near k = (0, 0, 0.67) to Γ. The least direct gap is 3.35 eV, at Γ. On this structure r²SCAN's gap is 2.32 eV, and its least direct gap is 2.43 eV. Here k is in the reciprocal axes of the conventional cell."]}, "run_times": {"this_calculation": ["r²SCAN single point, 3 runs (14 atoms): from 5 s (32 k-points) to 14 s (63 k-points, spin-polarised) on 4 vCPUs (Intel Xeon), summing to 30 s.", "r²SCAN single point (14 atoms, 245 k-points): 3 s on one H100 GPU.", "r²SCAN relaxation (14 atoms, 63 k-points, 5 steps): 9 s on 4 vCPUs (AMD EPYC 9R45).", "HSEsol relaxation (14 atoms, 32 k-points, 6 steps): 2.1 min on 16 vCPUs (Intel Xeon).", "r²SCAN single point with band energies (14 atoms, 63 k-points, bands at 89 k-points): 4 s on 16 vCPUs (AMD EPYC).", "r²SCAN single point with band energies (14 atoms, 63 k-points, bands at 29 k-points): 7 s on 4 vCPUs (Intel Xeon).", "HSEsol single point with band energies (14 atoms, 63 k-points, bands at 2 k-points): 50 s on 16 vCPUs (Intel Xeon).", "Together these used 51 vCPU-minutes and 3 s of an H100."]}}